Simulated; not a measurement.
{"formula": "V2S3", "space_group": "P-1", "property": "relaxed structure and formation energy", "method": {"name": "r²SCAN", "program": "dft", "known_error": "On magnetic metals in our tests, it missed measured formation enthalpies by 0.08 eV per atom and volumes by 2% on average. Its competing phases and elements may have used any of our builds. Put on one zero, their energies agreed within 0.13 meV per atom in nine of ten, but about one magnetic run in fifty ended in another state."}, "notes": ["DFT took every step of the relaxation. No distortion of lower symmetry was looked for, except any that an order of spins or orbitals brings, so the crystal may be unstable against one.", "The hull is built from a list of measured and predicted phases of these elements, in the same method. Most of those were relaxed by a learned potential and then loosely by DFT, which in a few left the potential's cell as it was.", "In our tests the cohesive energies of 22 transition metals missed by 0.4 eV per atom on average, and a compound carries its elements' errors in proportion.", "A label such as V1 counts that element's sites, in the structure's order.", "The formation energy is relative to bcc V and orthorhombic S₈.", "Without a U, r²SCAN can turn an insulating sulfide or selenide with moments into a metal, as r²SCAN did GaV₄S₈ in our tests, though most such metals had no gap in HSE06 either.", "r²SCAN can give a metal moments that are too large, or that the real one lacks, and can choose the wrong order.", "r²SCAN's large moments on V made several metals' volumes over 5% too large in our tests."], "caution": "Some of these results are doubtful; see the notes after them.", "values": {"formation_energy_eV_per_atom": -1.217, "energy_above_hull_meV_per_atom": 19, "cohesive_energy_eV_per_atom": 4.86, "band_gap_eV": 0.0, "states_at_fermi_level_per_eV_per_atom": 0.21, "unenhanced_sommerfeld_coefficient_mJ_per_K2_per_mol_of_atoms": 0.49, "density_g_per_cm3": 3.82, "volume_Å3_per_atom": 17.24, "magnetic_order": "antiferromagnetic", "kind_of_order_is_decided_in_this_method": true, "net_moment_μB_per_formula_unit": 0.0, "dimensions_of_bonding": 3, "is_polar": false, "nearest_neighbours_Å": {"V–S": 2.33}, "neighbours": {"V1": "6 S (4 at 2.41 and 2 at 2.43 Å) and 2 V at 2.96 Å [VS₆ octahedron, angles 86 to 94°]", "V2": "6 S (2 at 2.41, 2 at 2.42 and 2 at 2.43 Å) [VS₆ octahedron]", "V3": "6 S at 2.33 to 2.50 Å and 1 V at 2.96 Å [VS₆ octahedron, angles 84 to 96°]", "S1": "4 V (1 at 2.38, 2 at 2.41 and 1 at 2.43 Å)", "S2": "4 V (1 at 2.41, 1 at 2.43 and 2 at 2.44 Å)", "S3": "4 V at 2.33 to 2.50 Å"}, "lowest_mixture_of_other_formulas": [{"formula": "V5S8", "space_group": "C2/m", "share_of_atoms": 0.65, "formation_energy_eV_per_atom": -1.2, "structure_is_from": "the Materials Project"}, {"formula": "V3S4", "space_group": "C2/m", "share_of_atoms": 0.35, "formation_energy_eV_per_atom": -1.304, "structure_is_from": "the Materials Project"}], "energy_above_that_mixture_meV_per_atom": 19}, "measured": ["Measured on V2S3 (phase not stated): density 4.72 g/cm³ (294 K).", "Measured on V2S3 (phase not stated): density 4.7 g/cm³ (288 to 298 K)."], "structure": {"cell": {"a": 5.798, "b": 5.912, "c": 6.598, "alpha": 64.79, "beta": 64.59, "gamma": 61.47}, "sites": [["V", "1a", 0, 0, 0], ["V", "1h", 0.5, 0.5, 0.5], ["V", "2i", 0.1763, 0.1893, 0.4833], ["S", "2i", 0.0875, 0.4107, 0.7523], ["S", "2i", 0.2372, 0.9107, 0.2653], ["S", "2i", 0.4064, 0.7589, 0.7469]], "relaxed_in": "r²SCAN", "before_relaxation": {"source": "a calculated one from the Alexandria database", "space_group": "P1", "cell": {"a": 5.677, "b": 5.739, "c": 6.592, "alpha": 65.02, "beta": 65.41, "gamma": 60.44}, "sites": [["V", "1a", 0, 0, 0], ["V", "1a", 0.1671, 0.2129, 0.49], ["V", "1a", 0.3405, 0.4072, 0.9855], ["V", "1a", 0.6571, 0.723, 0.9915], ["S", "1a", 0.0816, 0.7932, 0.7318], ["S", "1a", 0.2521, 0.6285, 0.2522], ["S", "1a", 0.4021, 0.129, 0.755], ["S", "1a", 0.5817, 0.9614, 0.2446], ["S", "1a", 0.7555, 0.455, 0.7435], ["S", "1a", 0.929, 0.2969, 0.2204]]}}, "notes_on_the_results": {"notes": ["The states at the Fermi level are averaged over about 0.1 eV. Its bands overlap so little that this average may be what gives it most of them, so they and the Sommerfeld coefficient are only rough.", "The crystal's relaxation began in space group P1 with 10 atoms in the primitive cell, and ended within 0.03 Å of the higher symmetry of space group P-1.", "Through its 6 S, V1 shares faces with 2 V, and corners with 12 V (V–S–V 130 to 135°). Through its 6 S, V2 shares edges with 6 V, and corners with 6 V (V–S–V 133 to 135°). Through its 6 S, V3 shares a face with 1 V, edges with 6 V, and corners with 3 V (V–S–V 130 to 135°).", "Another structure of this formula, one from Alexandria in space group P2_1/m, lies 2 meV per atom below the crystal, which counts as a tie, and has nearly the same volume.", "It has no gap, as the valence and conduction bands overlap, by at least 0.03 eV."]}, "run_times": {"relaxation_and_ground_state": ["The learned potential PET-OMat, first guess at the structure, which DFT may not use (10 atoms): 6 s on 4 vCPUs (Intel Xeon).", "r²SCAN single point (10 atoms, 60 k-points, spin-polarised): 4.2 min on 4 vCPUs (AMD EPYC).", "r²SCAN relaxation, 32 runs (spin-polarised): from 11 s (10 atoms, 80 k-points, 2 steps) to 2.9 min (20 atoms, 120 k-points, 10 steps) on 16 vCPUs (AMD EPYC), summing to 47 min.", "r²SCAN single point (10 atoms, 60 k-points, spin-polarised): 29 s on 4 vCPUs (AMD EPYC).", "r²SCAN single point, 82 runs: from 10 s (10 atoms, 294 k-points, spin-polarised, light settings) to 1.9 min (20 atoms, 320 k-points, spin-polarised) on 16 vCPUs, summing to 41 min.", "r²SCAN single point with band energies, 3 runs (20 atoms, 320 k-points, spin-polarised): from 79 s (bands at 30 k-points) to 2.6 min (bands at 326 k-points) on 16 vCPUs (AMD EPYC), summing to 5.3 min.", "Together these used 25 vCPU-hours."]}}